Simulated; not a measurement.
{"formula": "CsPd2Te3", "space_group": "P-3m1", "property": "orbital make-up of the electronic states", "method": {"name": "r²SCAN+rVV10, with Löwdin's projections of the states", "program": "our DFT code", "known_error": "In our tests on 61 crystals, our DFT code and VASP agreed within 0.05 eV on a centre and 1 point on a share nine times in ten, but another choice of orbitals often changes a share by 10 to 60% of itself, and typically moves a centre by 0.1 eV, or by 0.3 for an early metal's d and 0.7 for a metal's p."}, "notes": ["Our DFT code projects the states on free atoms' orbitals, made orthogonal by Löwdin's method, and our own script averages over energy, so counts and shares are approximate.", "A shell's centre is the mean energy of the middle 80% of its filled states, over all its element's atoms, and its marks are the means around their 10% and 90% points. Its count includes its share of the bonds, so a formally empty shell has one too.", "Energies are from the valence-band top, and states are counted down to −12 eV, or −17 for Cs 5p, Te 5s and Te 5p. A shell may have gaps between its marks, so its centre is a mean and needn't be a level. Weight in a distant band can pull a mark far out, and the centre too.", "The shares of the highest filled and the lowest empty state are means over any states that are degenerate with them. Those within 0.3 eV can differ, since a flatter band nearby can outweigh that state.", "The rest of the states lies in shells that aren't named, such as most elements' outer s, or in no orbital, as between the atoms. Most metals' empty p shells aren't projected on, so their neighbours' counts and shares take in part of that weight.", "The empty d shell of Cs isn't projected on, so the other atoms' shares take in part of that weight.", "These states are calculated without spin–orbit coupling, which would split Cs 5p and Te 5p.", "The remaining notes are on the crystal's structure and ground state.", "Without spin–orbit coupling, a narrow gap in r²SCAN+rVV10 of a compound of Sb, Te, Hg or Tl can be too wide as well as too narrow."], "caution": "The crystal's structure or ground state is in some doubt; see the notes after the results.", "structure": {"cell": {"a": 7.924, "c": 7.253}, "sites": [["Cs", "2d", "1/3", "2/3", 0.3712], ["Pd", "1a", 0, 0, 0], ["Pd", "3e", 0.5, 0, 0], ["Te", "6i", 0.17, 0.83, 0.8158]], "relaxed_in": "r²SCAN+rVV10", "starting_structure": "a calculated one, made by putting other elements into a structure from the Materials Project or the Crystallography Open Database and relaxing it with the learned potential PET-OMat"}, "values": {"filled_shells": {"Cs 5p": {"electrons_per_atom": 6.0, "centre_eV": -8.97, "lower_mark_eV": -9.0, "upper_mark_eV": -8.9}, "Pd 4d": {"electrons_per_atom": 9.2, "centre_eV": -2.96, "lower_mark_eV": -4.7, "upper_mark_eV": -1.4}, "Te 5s": {"electrons_per_atom": 1.8, "centre_eV": -11.2, "lower_mark_eV": -12.0, "upper_mark_eV": -7.8}, "Te 5p": {"electrons_per_atom": 4.4, "centre_eV": -2.62, "lower_mark_eV": -4.8, "upper_mark_eV": -0.5}}, "shares_within_0.3_eV_of_the_valence_band_top_percent": {"Te 5p": 85, "Pd 4d": 10, "Te 5s": 1, "the rest": 4}, "shares_within_0.3_eV_of_the_conduction_band_bottom_percent": {"Te 5p": 63, "Pd 4d": 24, "Te 5s": 5, "the rest": 9}, "shares_of_the_highest_filled_state_percent": {"Te 5p": 89, "Pd 4d": 8, "the rest": 3}, "shares_of_the_lowest_empty_state_percent": {"Te 5p": 57, "Pd 4d": 26, "Te 5s": 6, "the rest": 10}}, "ground_state": {"method": "r²SCAN+rVV10", "program": "our DFT code", "energy_above_hull_meV_per_atom": 23, "magnetic_order": "none"}, "notes_on_the_results": {"notes": ["The highest energy at which Cs 5p holds most of the states is −8.88 eV, and the next band begins 3.25 eV above that.", "The remaining notes are on the crystal's structure and ground state.", "Another structure of this formula, one from Alexandria in space group R-3m, lies 11 meV per atom below the crystal."]}, "run_times": {"this_property": ["Our DFT code, r²SCAN+rVV10 single point with density of states (12 atoms, 100 k-points, 8×8×8 k-mesh for the density of states): 49 s on 16 vCPUs (Intel Xeon)."]}}